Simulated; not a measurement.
{"formula": "CaHf2Ni9", "space_group": "R-3m", "property": "plasma frequency and Fermi velocity", "method": {"name": "r²SCAN", "program": "The DFT code and BoltzTraP2 26.3.1", "known_error": "In our tests on 28 metals, its plasma frequencies missed the measured ones by 13% in the median and were mostly too high, most of all in the magnets Fe and FeSn, at 1.7 and 2.6 times the measured."}, "notes": ["BoltzTraP2 interpolated the bands from 1030 irreducible k-points. The sums over the Fermi surface are at 300 K, without spin–orbit coupling. The plasma frequency is Drude's, unscreened. All electrons are taken to have one mean free path λ, which isn't calculated. Correlations that make electrons heavier are left out.", "These are the figures of the magnetic order that is given, and can change much with that order."], "caution": "The crystal's structure or ground state is in some doubt; see the notes after the results.", "structure": {"cell": {"a": 4.85, "c": 23.419}, "sites": [["Ca", "3a", 0, 0, 0], ["Hf", "6c", 0, 0, 0.1399], ["Ni", "3b", 0, 0, 0.5], ["Ni", "6c", 0, 0, 0.3336], ["Ni", "18h", 0.1637, 0.8363, 0.2478]], "relaxed_in": "r²SCAN", "starting_structure": "a calculated one from the Alexandria database"}, "values": {"plasma_frequency_eV": 2.72, "rms_fermi_velocity_1e5_m_per_s": 2.23, "resistivity_times_mean_free_path_1e-16_ohm_m2": 17.1, "lowest_plasma_frequency_eV": 2.36, "highest_plasma_frequency_eV": 2.88, "resistivity_times_mean_free_path_along_best_axis_1e-16_ohm_m2": 15.8, "resistivity_times_mean_free_path_along_worst_axis_1e-16_ohm_m2": 20.1, "spin_polarisation_of_current_percent": -6}, "ground_state": {"method": "r²SCAN", "program": "dft", "energy_above_hull_meV_per_atom": 67, "magnetic_order": "ferromagnetic", "kind_of_order_is_decided_in_this_method": false}, "notes_on_the_results": {"notes": ["The plasma frequency is 2.88 eV in the ab plane and 2.36 along c, with a root mean square of 2.72.", "The resistivity times λ is 15.8 × 10⁻¹⁶ Ω m² in the ab plane and 20.1 along c, with a harmonic mean of 17.1.", "The mean plasma frequency is 1.86 eV for the majority spin and 1.98 eV for the minority spin, which add in squares. In these sums the two spins have 0.19 and 0.57 states per eV and atom, with root-mean-square velocities of 3.07 and 1.87 × 10⁵ m/s. With one relaxation time, the current's spin polarisation is 6%, in favour of the minority spin.", "The remaining notes are on the crystal's structure and ground state.", "The magnetic order is undecided, since the lowest states are too close to rank with confidence. DFT often gives a metal weak moments that the real one lacks, so this one's may not be real."]}, "run_times": {"this_property": ["r²SCAN single point with band energies, 9 runs (12 atoms, 784 k-points, spin-polarised): from 18 s (bands at 144 k-points) to 1.7 min (bands at 343 k-points) on 16 vCPUs, summing to 10 min.", "BoltzTraP2, band interpolation and Boltzmann transport, 4 runs (12 atoms, 18 bands): from 6 s (58 irreducible k-points) to 12 s (1,030 irreducible k-points) on 4 vCPUs (Intel Xeon), summing to 31 s.", "Together these used 2.8 vCPU-hours."]}}